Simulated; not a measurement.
{"formula": "MgMn2Pd3", "space_group": "P2/m", "property": "Bader charges", "method": {"name": "r²SCAN, with Bader's analysis of the density", "program": "our DFT code", "known_error": "In our tests on over 100 crystals, our DFT code's and VASP's mean charges of an element differed by 0.01 e in the median, and by about 0.3 e at most, in perchlorates, where our DFT code's match a calculation with all the electrons."}, "notes": ["Sites are numbered by element in the order of the structure's list, and are given only where an element's atoms differ by 0.05 e or more.", "A Bader charge is not an oxidation state: in a salt it's usually smaller, and in an alloy it also counts how the atoms share the space.", "Our own script averages the atoms' charges, and gives any maximum of the density on a bond between two like atoms of a non-metal or metalloid to those atoms.", "Electrons between the atoms, as in an electride, count as an atom's unless the density has a maximum there.", "The remaining notes are on the crystal's structure and ground state.", "r²SCAN can give a metal moments that are too large, or that the real one lacks, and can choose the wrong order.", "r²SCAN's large moments on Mn made several metals' volumes over 5% too large in our tests."], "values": {"mean_charges_e": {"Mg": 1.58, "Mn": 0.77, "Pd": -1.04}, "charges_of_unlike_sites_e": {"Pd1": -1.17, "Pd2": -0.98}, "mean_basin_volumes_Å3": {"Mg": 5.4, "Mn": 11.8, "Pd": 20.4}}, "structure": {"cell": {"a": 4.578, "b": 2.919, "c": 6.846, "beta": 99.19}, "sites": [["Mg", "1a", 0, 0, 0], ["Mn", "2m", 0.3485, 0, 0.6637], ["Pd", "1e", 0.5, 0.5, 0], ["Pd", "2n", 0.1536, 0.5, 0.3357]], "relaxed_in": "r²SCAN", "starting_structure": "a calculated one from the Alexandria database"}, "ground_state": {"method": "r²SCAN", "program": "our DFT code", "energy_above_hull_meV_per_atom": 20, "magnetic_order": "antiferromagnetic"}, "notes_on_the_results": {"notes": ["The remaining notes are on the crystal's structure and ground state.", "The crystal's relaxation began in space group Cmmm with 6 atoms in the primitive cell, and didn't keep that symmetry."]}, "run_times": {"this_property": ["Our DFT code, r²SCAN single point with Bader charges (12 atoms, 486 k-points, spin-polarised): 33 s on 16 vCPUs (AMD EPYC)."]}}